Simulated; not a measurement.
{"formula": "ZnTe", "space_group": "F-43m", "property": "the optical frequencies, with the atoms that move in each", "method": {"name": "lattice dynamics at Γ, starting from the crystal as relaxed in SCAN", "program": "VASP 6.6.1", "run_in": "SCAN", "as_run": ["VASP calculated the vibrations at Γ from displacements in SCAN, for the relaxed crystal."], "in_general": "The harmonic frequencies at the zone centre of the primitive cell are calculated in the ground state's own method and magnetic order, for a metal or an insulator. They leave out the longitudinal shift, anharmonicity and the rest of the zone, so they can't show that a crystal is stable. Against 15 or more crystals' measurements, r²SCAN's and HSE06's highest frequency was typically 2 or 3% off, more if soft. Our DFT code gives the force constants, or VASP the forces on displaced atoms, from which our own scripts take them. The scripts impose the crystal's symmetry and the acoustic sum rule, and find the modes."}, "notes": ["VASP calculated the vibrations at Γ from displacements in SCAN, for the relaxed crystal."], "values": {"lowest_optical_vibration_at_Γ_in_cm⁻¹": 178, "highest_vibration_at_Γ_without_the_longitudinal_shift_in_cm⁻¹": 178}, "structure": {"cell": {"a": 6.089}, "sites": [["Zn", "4a", 0, 0, 0], ["Te", "4c", 0.25, 0.25, 0.25]], "relaxed_in": "SCAN", "starting_structure": "a measured one from the Crystallography Open Database"}, "notes_on_the_results": {"notes": ["Optical vibrations at Γ in cm⁻¹: 178 (×3). Its kinetic energy is 66% Zn and 34% Te. In a polar crystal these are the transverse frequencies.", "Each element's frequency in cm⁻¹, if one of its atoms moved in every primitive cell, all in step, with the other atoms held, as a root mean square over sites and directions: Zn 145 and Te 104. The root mean square of all the frequencies at Γ, with the three acoustic ones as zero, is 126 cm⁻¹."]}, "run_times": {"this_calculation": ["VASP, SCAN forces in one displaced cell for Γ phonons, 4 runs (2 atoms, 7×7×7 k-mesh): 37 to 52 s each on 16 vCPUs, summing to 3.0 min."]}}